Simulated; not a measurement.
{"formula": "MgCdSi2P4", "space_group": "I-4", "property": "large polarons", "method": {"name": "r²SCAN, by Fröhlich's model and Feynman's solution of it, from the band masses, the Born charges and the vibrations at Γ", "program": "dft", "known_error": "In our tests on six simple semiconductors and halides, the electrons' coupling lay within 20% of the value that follows from measurements in five (listed by Devreese, arXiv:cond-mat/0004497) and was half of it in CuCl (whose measured phonon we took from memory), and holes, edges of d or f bands and compounds of Pb, Bi or Po weren't tested."}, "notes": ["Masses are in electron masses, at the polar phonons' energy from each band edge, and α is the Fröhlich coupling. The model leaves out short-range forces, which can trap a carrier whatever its α.", "Here k is in the reciprocal vectors of the cell that is given.", "The remaining notes are on the crystal's structure and ground state.", "The gap in r²SCAN is typically 20 to 30% too narrow, by our tests."], "values": {"electron_frohlich_coupling": 0.274, "electron_polaron_binding_meV": 13, "electron_polaron_mass_m_e": 0.41, "hole_frohlich_coupling": 0.295, "hole_polaron_binding_meV": 14, "hole_polaron_mass_m_e": 0.56, "mean_longitudinal_polar_phonon_meV": 48}, "structure": {"cell": {"a": 5.703, "c": 10.351}, "sites": [["Mg", "2a", 0, 0, 0], ["Cd", "2c", 0, 0.5, 0.25], ["Si", "2b", 0, 0, 0.5], ["Si", "2d", 0, 0.5, 0.75], ["P", "8g", 0.2057, 0.253, 0.6232]], "relaxed_in": "r²SCAN", "starting_structure": "a calculated one from the Open Quantum Materials Database"}, "ground_state": {"method": "r²SCAN", "program": "dft", "energy_above_hull_meV_per_atom": 0, "magnetic_order": "none"}, "notes_on_the_results": {"notes": ["ε∞ is 8.65 and ε₀ is 11.0, and 1/ε∞ − 1/ε₀, as a mean over directions, is 0.0250. The longitudinal polar modes that screen most lie between 32 and 63 meV.", "Electrons, at Γ: the conductivity mass is 0.40, and α uses ⟨√m⟩² = 0.40. Summed over the polar modes, α is 0.27, and with a mean phonon of 48 meV the length √(ħ/2mω) is 14.1 Å. The polaron is bound by 13.2 meV, and its mass is 0.41.", "Holes, at Γ: the conductivity mass is 0.53, and α uses ⟨√m⟩² = 0.47. Summed over the polar modes, α is 0.30, and with a mean phonon of 48 meV the length √(ħ/2mω) is 13.1 Å. The polaron is bound by 14.1 meV, and its mass is 0.56. Another valley at a point near k = (0.05, 0.62, 0), 0.09 eV further from the gap, is left out.", "Each band within 0.12 eV of an edge is calculated out to 0.4 Å⁻¹ from it, and interpolated smoothly between the calculated directions. The conductivity mass is from the carriers' mean squared speed in those bands, by Boltzmann's weights. Their kT is set to two fifths of the phonons' energy, so that a parabolic band's current would be carried at that energy.", "For the coupling and the range of masses, a band is taken as a parabola in each direction, which understates α and the polaron's mass where it flattens further out. Where it doesn't reach the phonons' energy, the parabola is fitted where it comes nearest to that, and is rough. In the coupling, a split-off band counts by its Boltzmann factor at 300 K, or is left out if it's over 0.04 eV away and flat in some direction. A polaron's mass is the conductivity mass times the factor that Feynman's whole solution gives for the ellipsoid that best fits its band."]}, "run_times": {"this_property": ["r²SCAN DFPT Γ-point phonons, permittivity and Born charges with their ground state (8 atoms, 5×5×5 k-mesh, 6×6×6 k-mesh for the field's response in a reduced basis): 3.0 min on 16 vCPUs (Intel Xeon).", "r²SCAN single point with band energies, 4 runs (8 atoms, 4×4×4 k-mesh): from 4 s (bands at 15 k-points) to 15 s (bands at 49 k-points) on 4 vCPUs (AMD EPYC), summing to 34 s.", "Together these used 51 vCPU-minutes."]}}